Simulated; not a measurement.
{"material": "amorphous SiO₂/largely crystalline HfO₂ with an oxide layer of 75% Ba and 25% Ti", "family": "dipole layers between amorphous silica and largely crystalline hafnia", "design": {"dopant": "Ba", "codopant": "Ti", "share": 25}, "added_cations_1e14_per_cm2": {"Ba": 5.44, "Ti": 1.81}, "method": "Learned potentials made this structure. NEP89 quenched the two films, and PET-MAD relaxed them, and then, with every mass set to 25 u, melted the middle of the stack at 5000 K, held it at 3200 K for 4.5 ps, cooled it to 1400 K in 9 ps and then to 100 K, and relaxed it. r²SCAN at 500 eV (PAW, Γ point, dipole correction) then relaxed it for up to 12 steps, towards 0.12 eV/Å. Atoms tagged 0 stayed where the potentials put them, and those tagged 2 moved as one body. The undoped stacks' and crystalline oxides' values were calculated beforehand in the DFT code, with the same PAW files. A threshold shift is the vacuum step of a blank, which is the same stack with a layer of HfO₂, less this stack's.", "check_against_measurements": "This method missed its check: for six elements, differences between mean shifts were 0.32 V off, where 0.25 was allowed and predicting no change gives 0.44. That supports a large change's direction, and not its size. The other quantities are unchecked. No measured shift was compared for Ba. Measured with Ti alone, in other stacks: about +0.25 V for 1 nm of its oxide (Maeng et al., Applied Physics Letters 96, 082905, 2010).", "limits": "There is no silicon channel, gate metal or fixed charge, and the layer was put at the interface by hand. The potentials have no explicit long-range electrostatics. PET-MAD's energies favour large dipoles more than r²SCAN's do, so it probably exaggerates differences between layers. The slab's free faces can set its gap. The melt's height is fixed by an assumed volume for each oxide, which the added thickness mostly repeats.", "note": "This is one small glass. Its step scatters from glass to glass by 0.6 to 1.2 V, depending on the layer, so only the mean of many is a prediction. A state's shares are as the DFT code divides it among the atoms, and another division would give other shares.", "zero_of_the_shifts": "The blank only adds HfO₂ to HfO₂, which should shift nothing, yet its vacuum step lies 0.26 ± 0.05 V from that of the stack with no layer, for an unknown cause. So the zero of these shifts is unsure by about that much, and those from the blank were mostly more negative than the measured ones.", "threshold_shift_of_all_cells_V": {"mean": -1.033, "standard_error": 0.081, "cells": 127, "mean_from_the_stack_with_no_layer": -0.768}, "r2SCAN": {"vacuum_step_hafnia_less_silica_eV": 0.03, "slab_gap_eV": 2.901, "highest_filled_state_shares": {"Si": 0.0, "O": 0.92, "Hf": 0.05, "Ti": 0.0, "Ba": 0.03}, "lowest_empty_state_shares": {"Si": 0.01, "O": 0.2, "Hf": 0.03, "Ti": 0.76, "Ba": 0.01}, "threshold_shift_V": -1.883, "largest_force_left_eV_per_angstrom": 0.287, "dopants": {"Ba": {"effective_coordination_number": 5.73, "oxygen_bond_angstrom": 2.758, "share_of_its_oxygens_on_Si": 0.47, "share_of_its_oxygens_on_Hf": 0.56}, "Ti": {"effective_coordination_number": 4.44, "oxygen_bond_angstrom": 1.879, "share_of_its_oxygens_on_Si": 0.6, "share_of_its_oxygens_on_Hf": 0.3}}, "Si_O_Si_bridges": 42, "oxygens_on_one_Si": 12, "O_O_bonds": 0}, "structure_from_the_learned_potentials": {"cell_angstrom": [10.5, 10.5, 30.0], "elements": "Si Si Si O O O O O Si O O O O O O O O O Si O Si O O O Si O O O O O Si O Si O O Si Si O Si Si Si O O O Si O O O Si O O Si O Si Si O O O O O O O O Si O O O Si Si O Si Si Hf O O Hf Hf O Hf O O O O O O Hf O Hf O Hf Hf O O Hf Hf O O O O Hf O O Hf O O O O Hf Hf Hf O Hf O O O O O Hf O O O O O Hf O Hf Hf O Hf O O O Hf O Hf O O O O O Hf O O O Ti Ba Ba Ba Ba Ti O O O O O O Ba O O Ba O O", "tags": "101000110010010110110100101010110101100011110110011011010001100101011000122122212221121222221212122211121121112211112121112121221111222221211121111111111111111111", "positions_angstrom": [[3.031, 10.235, 12.532], [5.356, 6.507, 6.094], [5.56, 1.558, 9.381], [4.18, 5.397, 5.934], [1.628, 4.806, 5.862], [1.114, 8.47, 8.028], [4.838, 2.387, 10.546], [2.968, 3.678, 11.925], [8.049, 5.33, 6.306], [6.78, 2.412, 8.759], [7.265, 1.923, 12.629], [6.089, 2.103, 6.242], [2.906, 4.525, 8.158], [9.468, 1.688, 14.157], [0.042, 10.028, 6.23], [7.42, 10.449, 14.316], [5.977, 8.066, 14.839], [6.75, 5.894, 5.501], [2.884, 5.6, 9.392], [3.728, 9.582, 13.808], [1.043, 8.726, 6.436], [3.682, 9.661, 11.141], [2.514, 9.02, 5.877], [9.442, 9.755, 8.562], [0.816, 1.913, 9.626], [4.476, 9.098, 7.781], [1.402, 10.245, 12.672], [7.927, 3.803, 6.815], [9.132, 10.274, 12.348], [8.487, 1.21, 7.011], [0.2, 4.74, 10.756], [0.045, 1.176, 10.838], [0.017, 8.71, 9.186], [5.562, 4.144, 12.281], [3.513, 2.834, 6.221], [8.344, 0.87, 13.35], [6.571, 3.277, 13.268], [0.571, 7.324, 5.776], [4.574, 1.642, 6.594], [4.758, 7.742, 8.614], [3.378, 2.283, 11.174], [0.488, 3.438, 9.848], [5.976, 0.133, 10.011], [3.377, 1.332, 12.498], [0.358, 5.767, 6.215], [2.393, 1.747, 10.012], [0.534, 9.135, 10.639], [5.62, 6.753, 7.677], [9.351, 6.058, 8.741], [1.496, 5.688, 10.272], [9.227, 5.141, 10.065], [4.083, 9.208, 6.2], [4.15, 5.248, 10.356], [9.549, 7.965, 15.371], [9.804, 0.37, 7.434], [9.575, 7.457, 9.485], [4.896, 7.964, 5.475], [0.142, 5.61, 7.836], [4.504, 1.344, 8.198], [5.501, 8.07, 10.019], [7.751, 4.405, 13.349], [0.369, 1.413, 8.138], [4.37, 0.25, 5.776], [4.132, 4.884, 11.954], [9.456, 5.36, 5.48], [10.466, 6.976, 16.266], [3.315, 7.041, 8.781], [0.095, 10.299, 11.676], [5.289, 9.459, 10.876], [8.207, 6.273, 7.627], [3.06, 4.377, 6.534], [7.349, 2.369, 7.223], [6.555, 9.147, 17.012], [9.978, 5.098, 24.469], [6.481, 7.905, 24.524], [6.378, 2.193, 19.272], [1.231, 9.056, 24.093], [9.98, 10.348, 24.47], [8.228, 3.806, 24.098], [4.322, 5.26, 18.502], [1.23, 7.586, 22.702], [1.228, 5.062, 22.511], [2.978, 5.099, 24.464], [8.464, 5.759, 18.385], [7.263, 9.947, 18.656], [2.98, 1.223, 22.994], [2.858, 0.875, 20.845], [8.231, 9.055, 24.097], [6.476, 2.656, 24.525], [6.478, 1.219, 23.0], [1.229, 3.806, 24.092], [8.227, 2.335, 22.711], [3.256, 2.734, 17.002], [2.98, 6.472, 22.994], [8.27, 5.452, 20.305], [4.738, 10.312, 22.512], [8.483, 1.703, 18.999], [2.98, 7.909, 24.52], [4.735, 5.063, 22.512], [4.73, 3.806, 24.095], [1.218, 0.911, 18.741], [1.868, 3.483, 19.498], [10.389, 2.486, 19.261], [8.23, 7.585, 22.708], [1.135, 5.678, 18.316], [6.417, 6.39, 20.824], [8.228, 5.059, 22.514], [1.156, 10.007, 20.368], [8.408, 0.034, 20.284], [3.098, 1.837, 19.166], [4.732, 7.587, 22.706], [9.977, 1.22, 22.997], [3.046, 5.946, 20.851], [9.906, 4.1, 20.279], [10.338, 3.233, 17.408], [4.547, 3.018, 20.0], [8.229, 10.31, 22.515], [2.743, 4.685, 17.522], [6.479, 5.096, 24.471], [10.056, 1.168, 20.913], [8.266, 8.424, 16.279], [10.02, 6.482, 20.889], [1.228, 10.312, 22.51], [9.89, 5.219, 17.099], [9.982, 7.908, 24.52], [5.046, 1.962, 16.352], [4.733, 9.056, 24.095], [1.227, 2.335, 22.703], [1.136, 5.369, 20.34], [3.27, 5.501, 15.916], [6.574, 0.954, 20.859], [6.415, 2.865, 17.318], [6.481, 6.47, 22.998], [4.73, 2.337, 22.705], [9.979, 6.471, 22.996], [6.48, 10.346, 24.473], [2.981, 10.349, 24.463], [6.837, 3.997, 20.044], [2.977, 2.658, 24.518], [8.412, 5.021, 15.732], [4.896, 4.971, 20.387], [5.474, 7.852, 17.762], [9.98, 2.658, 24.522], [9.844, 9.261, 19.909], [9.312, 5.139, 14.172], [6.922, 6.746, 12.278], [6.043, 5.67, 16.535], [9.543, 0.526, 16.511], [1.266, 2.75, 13.929], [5.698, 9.6, 14.161], [6.033, 9.234, 12.271], [10.457, 9.214, 14.984], [2.376, 8.684, 19.893], [5.389, 0.015, 15.882], [4.797, 1.02, 18.343], [9.113, 7.014, 14.011], [2.205, 7.24, 14.521], [5.702, 2.872, 14.598], [0.332, 4.711, 15.044], [4.783, 8.937, 20.159], [3.944, 6.14, 12.869], [0.013, 4.647, 12.337]]}, "structure_after_r2SCAN": {"cell_angstrom": [10.5, 10.5, 30.0], "elements": "Si Si Si O O O O O Si O O O O O O O O O Si O Si O O O Si O O O O O Si O Si O O Si Si O Si Si Si O O O Si O O O Si O O Si O Si Si O O O O O O O O Si O O O Si Si O Si Si Hf O O Hf Hf O Hf O O O O O O Hf O Hf O Hf Hf O O Hf Hf O O O O Hf O O Hf O O O O Hf Hf Hf O Hf O O O O O Hf O O O O O Hf O Hf Hf O Hf O O O Hf O Hf O O O O O Hf O O O Ti Ba Ba Ba Ba Ti O O O O O O Ba O O Ba O O", "tags": "101000110010010110110100101010110101100011110110011011010001100101011000122122212221121222221212122211121121112211112121112121221111222221211121111111111111111111", "positions_angstrom": [[3.226, 10.109, 12.518], [5.356, 6.507, 6.094], [5.596, 1.504, 9.37], [4.18, 5.397, 5.934], [1.628, 4.806, 5.862], [1.114, 8.47, 8.028], [4.932, 2.218, 10.637], [3.235, 3.648, 12.085], [8.049, 5.33, 6.306], [6.78, 2.412, 8.759], [7.671, 2.044, 12.525], [6.089, 2.103, 6.242], [2.906, 4.525, 8.158], [9.868, 1.704, 14.078], [0.042, 10.028, 6.23], [7.597, 10.668, 14.332], [6.433, 7.804, 14.492], [6.75, 5.894, 5.501], [2.937, 5.576, 9.407], [4.037, 9.444, 13.72], [1.043, 8.726, 6.436], [3.902, 9.674, 11.093], [2.514, 9.02, 5.877], [9.442, 9.755, 8.562], [0.871, 1.89, 9.635], [4.476, 9.098, 7.781], [1.61, 10.004, 12.656], [7.927, 3.803, 6.815], [9.338, 10.225, 12.434], [8.487, 1.21, 7.011], [0.218, 4.682, 10.71], [0.228, 1.057, 10.845], [0.017, 8.71, 9.186], [5.864, 4.143, 12.175], [3.513, 2.834, 6.221], [8.649, 0.963, 13.332], [6.88, 3.322, 13.196], [0.571, 7.324, 5.776], [4.574, 1.642, 6.594], [4.758, 7.742, 8.614], [3.459, 2.262, 11.263], [0.376, 3.378, 9.79], [6.123, 0.063, 9.855], [3.4, 1.243, 12.538], [0.358, 5.767, 6.215], [2.46, 1.903, 10.04], [0.587, 9.045, 10.63], [5.62, 6.753, 7.677], [9.351, 6.058, 8.741], [1.534, 5.6, 10.258], [9.234, 5.156, 10.071], [4.083, 9.208, 6.2], [4.21, 5.183, 10.34], [9.991, 7.684, 15.507], [9.804, 0.37, 7.434], [9.555, 7.465, 9.47], [4.896, 7.964, 5.475], [0.142, 5.61, 7.836], [4.504, 1.344, 8.198], [5.585, 8.012, 9.971], [7.934, 4.487, 13.556], [0.369, 1.413, 8.138], [4.37, 0.25, 5.776], [4.383, 4.858, 11.947], [9.456, 5.36, 5.48], [10.851, 6.709, 16.486], [3.315, 7.041, 8.781], [0.286, 10.207, 11.72], [5.494, 9.417, 10.8], [8.207, 6.273, 7.627], [3.06, 4.377, 6.534], [7.349, 2.369, 7.223], [6.981, 9.059, 17.113], [11.048, 4.358, 24.416], [7.552, 7.165, 24.471], [7.418, 1.362, 19.142], [2.302, 8.316, 24.04], [11.05, 9.608, 24.417], [9.299, 3.066, 24.045], [5.518, 4.681, 18.406], [2.3, 6.846, 22.65], [2.299, 4.322, 22.458], [4.049, 4.358, 24.411], [9.412, 5.111, 18.376], [8.127, 9.603, 18.651], [4.051, 0.482, 22.941], [3.919, 0.15, 20.76], [9.302, 8.315, 24.044], [7.547, 1.916, 24.472], [7.549, 0.479, 22.946], [2.3, 3.066, 24.039], [9.298, 1.595, 22.658], [4.268, 2.181, 16.996], [4.051, 5.732, 22.941], [9.305, 4.654, 20.269], [5.809, 9.572, 22.459], [9.582, 1.084, 18.908], [4.051, 7.168, 24.467], [5.806, 4.322, 22.46], [5.801, 3.066, 24.042], [2.277, 0.234, 18.669], [2.927, 2.826, 19.369], [11.47, 1.822, 19.08], [9.301, 6.845, 22.655], [2.097, 5.081, 18.273], [7.479, 5.623, 20.775], [9.299, 4.319, 22.461], [2.169, 9.32, 20.303], [9.481, -0.592, 20.249], [4.144, 1.104, 19.071], [5.803, 6.846, 22.653], [11.048, 0.48, 22.944], [4.123, 5.188, 20.759], [10.98, 3.369, 20.194], [11.422, 2.685, 17.208], [5.61, 2.289, 19.814], [9.3, 9.57, 22.462], [3.799, 4.119, 17.631], [7.55, 4.356, 24.418], [11.133, 0.509, 20.827], [8.606, 8.233, 16.207], [11.049, 5.745, 20.845], [2.299, 9.571, 22.457], [10.811, 4.769, 17.043], [11.053, 7.168, 24.467], [5.928, 1.518, 16.079], [5.804, 8.316, 24.042], [2.298, 1.595, 22.65], [2.16, 4.676, 20.308], [3.899, 4.852, 15.898], [7.647, 0.324, 20.843], [7.526, 1.834, 17.08], [7.552, 5.73, 22.945], [5.801, 1.597, 22.652], [11.05, 5.731, 22.943], [7.551, 9.606, 24.42], [4.052, 9.609, 24.41], [7.899, 3.211, 19.922], [4.048, 1.918, 24.465], [9.248, 4.318, 15.796], [5.997, 4.215, 20.316], [6.141, 7.533, 17.703], [11.051, 1.918, 24.469], [10.836, 8.582, 19.879], [9.844, 4.83, 14.155], [7.426, 6.692, 12.247], [6.997, 5.506, 16.354], [9.871, 0.377, 16.308], [2.109, 2.516, 14.664], [6.023, 9.382, 14.027], [6.351, 9.231, 12.132], [10.924, 8.886, 15.052], [3.329, 7.934, 19.866], [5.62, -0.436, 15.77], [5.779, 0.184, 18.225], [9.515, 6.67, 14.225], [2.801, 6.949, 14.844], [6.05, 2.772, 14.5], [1.044, 4.68, 14.885], [5.709, 8.142, 20.23], [4.239, 6.123, 12.852], [0.017, 4.592, 12.276]]}, "run_times": ["melt and quench of 2 cells with the learned potential PET-MAD, 64 runs (162 atoms): 2,388 to 5,431 s each on 4 vCPUs (AMD EPYC, Intel Xeon).", "r²SCAN relaxation, 127 runs (162 atoms): 102 to 823 s each on 16 vCPUs (AMD EPYC, Intel Xeon).", "HSE06 single point, 4 runs (162 atoms): 502 to 1,070 s each on 16 vCPUs (AMD EPYC, Intel Xeon)."]}